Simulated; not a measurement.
{"formula": "Ba3Al2N4", "space_group": "Pnna", "property": "refractive index and optical absorption", "method": {"name": "r²SCAN by independent particles, moved to HSE06's gap, without excitons, local fields, phonons or spin–orbit coupling", "program": "dft", "known_error": "In our tests on 54 crystals with direct gaps over 1.2 eV, it missed the refractive index measured below the gap by 3% on average, while Abbe numbers were about a quarter too high, and absorption near the edge was often only half the measured."}, "notes": ["The onsets share the error of HSE06's gap. In our tests on 150 semiconductors to which it gave 1 to 4 eV, HSE06 missed the measured gap by 0.3 eV on average, and was up to about 1 eV too narrow in ionic ones.", "Coordinates of k are in the reciprocal axes of the conventional cell.", "The remaining notes are on the crystal's structure and ground state.", "The gap in r²SCAN is typically 20 to 30% too narrow, by our tests."], "values": {"refractive_index_at_long_wavelengths": 2.37, "electronic_permittivity": 5.62, "refractive_index_at_589_nm": 2.51, "refractive_index_at_589_nm_by_polarisation": {"along a": 2.5, "along b": 2.48, "along c": 2.54}, "birefringence_at_long_wavelengths": 0.046, "birefringence_at_589_nm": 0.059, "abbe_number": null, "onset_of_direct_absorption_at_1_per_μm_eV": 3.01, "onset_above_band_gap_eV": 0.42, "onset_of_direct_absorption_at_10_per_μm_eV": 3.56, "direct_absorption_at_589_nm_per_μm": 0, "efficiency_of_an_ideal_solar_cell_0.5_μm_thick_by_direct_absorption_percent": 4.2}, "structure": {"cell": {"a": 6.208, "b": 10.192, "c": 10.07}, "sites": [["Ba", "4c", 0.25, 0, 0.0925], ["Ba", "8e", 0.1174, 0.156, 0.4144], ["Al", "4c", 0.25, 0, 0.7682], ["Al", "4d", 0.6736, 0.25, 0.25], ["N", "8e", 0.0354, 0.0991, 0.6721], ["N", "8e", 0.1436, 0.6452, 0.633]], "relaxed_in": "r²SCAN", "starting_structure": "a calculated one from the Materials Project"}, "ground_state": {"method": "r²SCAN", "program": "dft", "energy_above_hull_meV_per_atom": 0, "magnetic_order": "none"}, "notes_on_the_results": {"notes": ["Every transition is moved up by 0.58 eV, which makes the least direct gap 2.69 eV, as in HSE06. The band gap in HSE06 is 2.59 eV, and without phonons nothing is absorbed between the two.", "The transition across r²SCAN's least direct gap, at a point near k = (0, 0, 0.11), is forbidden or nearly so: its Kane energy 2|p|²/m is under 0.01 eV. The first transition at that point whose mean Kane energy is 1 eV or more lies 0.76 eV higher.", "Direct absorption that is under 1 per μm, but can still matter in a thick piece, begins at the least direct gap of 2.69 eV.", "Some polarisation reaches 1 per μm at 2.90 eV, and at 3.05 eV all of them do, a spread of 0.14 eV. By axis, it is first reached at 3.02 eV along a, 2.90 eV along b and 3.05 eV along c.", "Up to 10 eV, the mean ε₂, smoothed, has a peak of 7.5 at 5.9 eV.", "The mean index rises by 0.1258 from 656 to 486 nm, for an Abbe number of 12.0, which doesn't count, since the crystal absorbs at or near those wavelengths.", "Sunlight (AM1.5G) offers 5.1 mA/cm² above the band gap of 2.59 eV, of which a film 500 nm thick on a mirror, with no reflection at its front, absorbs 2.0 by direct transitions. With only the radiative loss of a perfect absorber with that gap, a film's efficiency would be 4.2%."]}, "run_times": {"this_property": ["HSE06 single point with band energies (36 atoms, 16 k-points, bands at 2 k-points): 24 s on 32 vCPUs (AMD EPYC).", "r²SCAN single point with independent-particle optics (36 atoms, 24 k-points, 186 empty bands): 12 min on 16 vCPUs (AMD EPYC).", "r²SCAN single point with independent-particle optics (36 atoms, 24 k-points, 1 k-point for the optics, 115 empty bands): 58 s on 4 vCPUs (AMD EPYC).", "Together these used 3.6 vCPU-hours."]}}